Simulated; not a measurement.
{"fragment": "Al(CH3)2Cl", "formula": "AlC2H6Cl", "covered_by": "Cl*, 6 in the cell, or 6.6 a nm²", "face": "CoAl(110)", "about": "Part of a network of reactions for the thermal atomic layer deposition of CoAl on itself. The slab was cut from the crystal at rev-vdW-DF2's lattice (a = 2.839 Å), and is 6.2 Å thick, with its lowest 50% of atoms held and Al and Co outermost. It's the face that NiAl and RhAl have lowest in rev-vdW-DF2, and its surface energy is 5% above that of CoAl's own lowest, (210), at the middle of the film's range of chemical potentials. In rev-vdW-DF2's tests of this slab with Cl, CO and an adatom, a finer k-mesh than the energies' moved an energy of adsorption by up to 0.02 eV (0.8%), a wider cell (where the site was the same) by 0.006 eV (0.3%), and more held layers by 0.04 eV (1.9%), where the percentages are of those energies' mean size. The clean slab has no moment in rev-vdW-DF2, but r²SCAN+rVV10 has a magnetic state that is 41 meV an atom lower, which isn't used.", "method": "Plane-wave PAW DFT in our DFT code. rev-vdW-DF2 made the structures and vibrations, from starts that learned potentials proposed, and r²SCAN+rVV10, optB88-vdW and RPBE are single points on those structures. optB88-vdW is close kin to rev-vdW-DF2, so their agreement shows little. RPBE has no dispersion, so it binds large fragments too weakly, to the slab and to each other. A star marks what is adsorbed. Energies are electronic, with no zero-point energy unless they say so. PET-MAD ran with D3 dispersion. The slab is Al32Co32, with its lowest 32 atoms held, in a cell of 0.91 nm² by 25 Å, with a dipole correction. Its k-mesh is 2×2 shifted for structures and 3×3 shifted for energies, which are extrapolated from a Gaussian smearing of 0.2 eV. Each energy had a search for lower electronic states. rev-vdW-DF2's also tested for a magnet, and the other methods have spin only where it found one. In a bond or a structure the slab's atoms are marked (s) and the layer's (l), and z is from the slab's highest atom under the layer alone. Atoms count as bonded within 1.22 times the sum of their covalent radii plus 0.1 Å, and hollows of different stacking aren't told apart. Wavenumbers are with the slab held still, so by the reduced mass the stretch of a bond to one of its atoms is too low, by up to about half where that atom is much the lighter. The layer is held still too, so the stretch of a heavy atom's bond to one of its light atoms can be several times too low. The layer's copies are spectators, and whatever the equation names is added to them. Every structure has that same count, which stay whole on the slab but are arranged anew, and its energy is taken against the layer alone, as its own search arranged it, which needn't be the lowest way. What is added can squeeze the spectators into the rest of a small cell, which can cost more than on a wide face at this coverage. Only a metal atom that is added, bare or in a complex, may bond to spectators, and not if one of its ligands is their like. Any other bond to one counts as another species, and so as another step. Whether such a layer would form, or last at a process's temperature, isn't tested here.", "the_layer_alone_in_rev-vdW-DF2": {"copies_by_their_bonds": {"Cl to 2 Al and 1 Co": 2, "Cl to 1 Al and 2 Co": 2, "Cl to 1 Al and 1 Co": 2}}, "known_errors": ["Against 9 binding energies of H, O and small molecules on Ru, Rh and Ir, derived from measurements, the mean absolute error was 0.33 eV (29% of the mean size) in rev-vdW-DF2, 0.49 (43%) in r²SCAN+rVV10, 0.33 (29%) in optB88-vdW and 0.29 (25%) in RPBE. In rev-vdW-DF2, all of them were too strong. RPBE's error is mostly that of NH₃ and two alkanes, which it binds too weakly or not at all. In rev-vdW-DF2, 7 differences between them of over 0.2 eV (0.61 on average) were 25% off, and 100% had the right sign. So rev-vdW-DF2 missed our pass mark (0.2 eV and 25%, with differences under 50% off and 85% right in sign). Trends between faces are barely tested. No measured case had a halogen, a precursor or a large ligand, or was on Mo or a compound.", "In all 26 whole reactions that were checked against tabulated enthalpies (of metal halides, carbonyls and RuO₄), all four methods put the way from the gaseous precursor to the film too far uphill, by a mean 1.6 to 1.9 eV a molecule (47% to 57% of the mean size). Their spread doesn't show this error, and how it's shared among the steps is unknown.", "That check is of clean faces. Among spectators only two values were checked, water's binding among O on Ru and CO's barrier to burning among O on Rh (with 0.44 of a layer, against the measured 0.5), and the mean absolute error was 0.18 eV (20% of the mean size) in rev-vdW-DF2, 0.33 (37%) in r²SCAN+rVV10, 0.18 (21%) in optB88-vdW and 0.27 (30%) in RPBE. These are too few for a pass.", "A lower arrangement may exist. A fragment that is no step's reactant has seldom had such a start.", "Of 161 random states and tops on covered faces, a search twice as long from another seed found one lower by over 0.1 eV for 29 (18%), by 1.12 eV at most, and only a higher one for 25. It found one for 1 of the 2 that had none.", "In 14 random cases with no spin in the narrower cells, VASP's r²SCAN+rVV10 gave the saddles' heights over their two ends within 0.008 eV of this program's on average (1.0% of their mean size), and 0.04 eV at worst."], "search": "The learned potential PET-MAD relaxed 56 starts, and then 32 changes to the lowest. The starts brought the free molecule down onto the layer or into a hole in it, or took its poses from the clean face, so a lower form may lie behind a barrier. Some were set aside, as it bonded to a spectator (38 starts). Another learned potential relaxed the lowest again. DFT relaxed 6 of the proposed structures.", "reaction": "Al(CH3)2Cl(g) → Al(CH3)2Cl*", "its_energy_eV": {"covered": {"rev-vdW-DF2": -0.31, "r²SCAN+rVV10": -0.5, "optB88-vdW": -0.32, "RPBE": 1.2, "range": "1.70 eV, 292% of their mean size (0.19 eV without RPBE)", "signs": "differ, but only by RPBE's"}, "clean": {"rev-vdW-DF2": -1.55, "r²SCAN+rVV10": -1.72, "optB88-vdW": -1.54, "RPBE": -0.54}}, "rise_from_the_clean_face_eV": {"rev-vdW-DF2": 1.24, "r²SCAN+rVV10": 1.23, "optB88-vdW": 1.22, "RPBE": 1.74, "range": "0.52 eV, 38% of their mean size (0.02 eV without RPBE)", "signs": "agree"}, "in_rev-vdW-DF2": {"bonded": "Al to 2 Al and 1 Co; Cl to 1 Co", "bonded_on_the_clean_face": "Al to 2 Al and 2 Co; Cl to 1 Co", "bonds_to_the_slab_Å": {"Al1–Al(s)": [2.92, 2.95], "Al1–Co(s)": [2.96], "Cl10–Co(s)": [2.33]}, "own_bonds_Å": {"Al1–C2": 1.96, "Al1–C6": 1.97, "Al1–Cl10": 2.28}, "bader_charge_e": -0.02, "bader_charges_e": {"Al1": 2.06, "C2": -0.71, "C6": -0.72, "Cl10": -0.71}, "work_function_eV": {"the_layer_alone": 5.31, "with_it": 5.04}, "moment_of_the_cell_μB": 1.16, "wavenumbers_cm-1": "64 102 107 127 132 138 154 178 185 202 219 318 549 574 647 672 675 715 1161 1168 1386 1392 1393 1406 2916 2922 3007 3011 3048 3054", "to_the_nearest_spectators_Å": ["H7–Cl(l) 2.86", "Cl10–Cl(l) 3.11", "Al1–Cl(l) 3.18"], "structure_Å": "Al1 0.00 0.00 2.40; C2 -1.29 -1.10 3.39; H3 -1.37 -2.14 3.05; H4 -0.86 -1.13 4.42; H5 -2.29 -0.66 3.46; C6 0.71 1.68 3.15; H7 1.65 2.04 2.72; H8 -0.02 2.49 3.15; H9 0.92 1.41 4.21; Cl10 1.78 -1.39 2.17; Al(s) 0.62 1.40 -0.09; Al(s) -1.10 -1.03 -0.13; Co(s) 1.32 -0.94 -0.07; Cl(l) 3.64 3.87 1.80; Cl(l) 4.05 0.69 1.75; Cl(l) -2.58 1.80 1.91"}, "notes": ["Al(CH3)2Cl* is bound differently on the clean face (Al to 2 Al and 2 Co; Cl to 1 Co), so the two faces' values are of unlike states."], "doubts": ["Some of these results are doubtful; see the notes after them."], "notes_on_the_results": {"doubts": ["Al(CH3)2Cl* has a moment, but r²SCAN+rVV10 would make the whole slab a magnet. So that method ran without spin, and its energy includes rev-vdW-DF2's change with spin, of -0.02 eV.", "In rev-vdW-DF2 2 of 6 starts of Al(CH3)2Cl* didn't stay as they were. The lowest of those bonded to a spectator, or changed or pushed off one, 0.20 eV below the given state, which may be short-lived.", "In rev-vdW-DF2 1 of 5 starts of Al(CH3)2Cl* on the clean face didn't stay as they were. The lowest of those became Al(CH3)Cl* + CH3*, 0.42 eV below the given state, which may be short-lived.", "On PET-MAD 31 of 112 starts of Al(CH3)2Cl* on the clean face broke up, so it may split as it lands. Its state is only the lowest that stayed whole."]}, "run_times": ["a search for a fragment's layers with the learned potential PET-MAD (80 atoms): 1,915 s on 16 vCPUs (AMD EPYC).", "anneals by molecular dynamics, and relaxations with a learned potential, and not DFT (70 atoms): 101 s on one shared H100.", "relaxations with a learned potential, and not DFT, 2 runs (70 to 80 atoms): 1 to 3 s each on one shared H100.", "rev-vdW-DF2 relaxation of a slab in our DFT code, 11 runs (70 to 80 atoms): 36 to 2,415 s each on 16 vCPUs (AMD EPYC, Intel Xeon).", "rev-vdW-DF2 single point on a slab in our DFT code, with a search for lower electronic states, 6 runs (70 to 80 atoms): 26 to 773 s each on 16 vCPUs (AMD EPYC, Intel Xeon).", "a search for a fragment's poses with the learned potential PET-MAD (74 atoms): 1,308 s on 16 vCPUs (AMD EPYC).", "a search for a fragment's poses among spectators with the learned potential PET-MAD (80 atoms): 403 s on 16 vCPUs (AMD EPYC).", "r²SCAN+rVV10 single point on a slab in our DFT code, with a search for lower electronic states, 3 runs (70 to 80 atoms): 130 to 487 s each on 16 vCPUs (AMD EPYC, Intel Xeon).", "optB88-vdW single point on a slab in our DFT code, with a search for lower electronic states, 3 runs (70 to 80 atoms): 34 to 1,004 s each on 16 vCPUs (AMD EPYC, Intel Xeon).", "RPBE single point on a slab in our DFT code, with a search for lower electronic states, 3 runs (70 to 80 atoms): 25 to 609 s each on 16 vCPUs (AMD EPYC, Intel Xeon).", "rev-vdW-DF2 force constants of an adsorbate by finite differences in our DFT code, 2 runs (80 atoms): 332 to 729 s each on 16 vCPUs (AMD EPYC, Intel Xeon).", "rev-vdW-DF2 relaxation with a molecule's height held in our DFT code, with the learned potential PET-MAD choosing the steps (80 atoms): 262 s on 16 vCPUs (Intel Xeon)."]}